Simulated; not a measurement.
{"formula": "Ca3Ga2As4", "space_group": "Pnnm", "property": "surface energy and band edges", "of": {"face": "(1 0 0)", "termination": "half a plane of Ca, with Ga at 0.88 Å beneath it as cut"}, "method": {"name": "r²SCAN on a slab, with HSE06 for the band edges that are marked so", "program": "dft", "known_error": "In our tests on ten faces, ionisation energies were on average 0.4 eV off in HSE06 and 0.8 in r²SCAN, and up to 1.1 and 1.7 too low (MgO), and seven faces' affinities 0.3 and 0.4 eV off on average, and up to 0.9 and 1.2; the surface energy is untested."}, "notes": ["The cut leaves half of one plane on each side, and a face that ends in a whole plane can have very different values.", "The cut breaks 7.6 Ca–As (2.90 to 3.15 Å) and 3.1 Ga–As (2.46 Å) bonds per nm², besides 3.1 Ca–As (3.52 Å) contacts, for the two new faces together.", "The slab is bare and stoichiometric. A learned potential (PET-OMat) chose its cut and starting positions, from which r²SCAN relaxed it, with its middle held. A reconstruction may have been missed."], "caution": "The crystal's structure or ground state is in some doubt; see the notes after the results.", "values": {"surface_energy_J_per_m2": 0.61, "ionisation_energy_eV": 3.57, "electron_affinity_eV": 2.98, "ionisation_energy_hse06_eV": 3.68, "electron_affinity_hse06_eV": 2.85, "gap_at_face_eV": 0.59, "tensile_surface_stress_averaged_over_directions_N_per_m": 0.4, "outer_atoms_move_out_from_slab_middle_A": {"Ca": -0.28}}, "structure": {"cell": {"a": 6.591, "b": 15.734, "c": 4.156}, "sites": [["Ca", "2a", 0, 0, 0], ["Ca", "4g", 0.2853, 0.1966, 0], ["Ga", "4g", 0.1329, 0.4142, 0], ["As", "4g", 0.2432, 0.8343, 0], ["As", "4g", 0.2379, 0.5665, 0]], "relaxed_in": "r²SCAN", "starting_structure": "a calculated one from the Alexandria database", "slab": {"atoms": 108, "thickness_A": 19.8, "surface_cell": {"a": 8.31, "b": 15.73, "gamma": 90.0}}}, "ground_state": {"method": "r²SCAN", "program": "dft", "energy_above_hull_meV_per_atom": 0, "magnetic_order": "none"}, "notes_on_the_results": {"notes": ["The remaining notes are on the crystal's structure and ground state.", "Learned potentials relaxed some other structures of this formula and put them higher, and DFT didn't calculate them, so one may still be lower.", "At its size, the gap in r²SCAN is typically 20 to 40% too narrow, by our tests, and can be under half the real one."]}, "run_times": {"this_property": ["The learned potential PET-OMat, first guess at the structure, which DFT may not use (18 atoms): 8 s on 4 vCPUs (AMD EPYC).", "The learned potential PET-OMat, screening and relaxations of candidate slabs, 3 runs (at most 128 atoms): from 27 s (1 face) to 7.3 min (13 faces) on 16 vCPUs (AMD EPYC), summing to 9.0 min.", "r²SCAN relaxation in a fixed cell, 6 runs (cell with vacuum): from 47 s (36 atoms, 12 k-points, 5 steps) to 2.6 min (108 atoms, 6 k-points, 4 steps) on 16 vCPUs (Intel Xeon), summing to 8.8 min.", "r²SCAN single point, 10 runs: from 33 s (36 atoms, 48 k-points) to 4.2 min (54 atoms, 52 k-points, cell with vacuum) on 16 vCPUs (Intel Xeon), summing to 15 min.", "r²SCAN single point, 6 runs: from 28 s (18 atoms, 12 k-points, cell with vacuum) to 54 s (36 atoms, 4 k-points, cell with vacuum) on 4 vCPUs (Intel Xeon), summing to 4.3 min.", "r²SCAN single point with band energies, 3 runs (cell with vacuum): from 2.1 min (54 atoms, 14 k-points, bands at 21 k-points) to 5.8 min (108 atoms, 8 k-points, bands at 14 k-points) on 16 vCPUs (Intel Xeon), summing to 10 min.", "r²SCAN single point with band energies, 2 runs (18 atoms, bands at 1 k-point): 21 s (32 k-points) and 28 s (64 k-points) on 4 vCPUs (Intel Xeon).", "HSE06 single point with band energies (18 atoms, 32 k-points, bands at 2 k-points): 29 s on 32 vCPUs (Intel Xeon).", "HSE06 single point, 3 runs (cell with vacuum): from 64 s (18 atoms, 12 k-points) to 7.4 min (72 atoms, 4 k-points) on 16 vCPUs (Intel Xeon), summing to 10 min.", "Together these used 15 vCPU-hours.", "These runs were for 4 cuts of its faces together."]}}